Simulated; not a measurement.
{"material": "amorphous Ni₅₇W₄₃", "nominal_atomic_percent": {"Ni": 57.0, "W": 43.0}, "how_its_cells_were_made": "The learned potential PET-MAD-S 1.6 cooled 6 melts of about 100 atoms (starting temperature 2300 to 2400 K) at 18 to 56 K/ps, with its pressure corrected to DFT's, to 45% of their starting temperature, and then to 300 K in a few ps. VASP, in r²SCAN at one k-point, without spin, then relaxed each glass's atoms and volume at 0 K. So fast a quench leaves more disorder than a real glass has, and the composition may really crystallise or unmix.", "cells": 5, "density": {"method": "The volume that VASP's r²SCAN gave after the learned potential's quench.", "known_error": "Against 31 measured amorphous metals it was 3% high on average, and its root-mean-square error in a change was 9%.", "g_per_cm3": 14.5}, "resistivity": {"method": "Calculated by the Kubo–Greenwood formula, in r²SCAN without spin, by our plane-wave PAW DFT code, at 500 eV on a shifted 3×3×3 mesh. The formula's delta function is broadened to a half-width of 0.1 eV at 1/e of its height. The cells' conductivities are averaged over the axes and then over the cells. The structure is VASP's relaxed one, with no thermal motion, so the temperature enters only by the Fermi function. Spin–orbit coupling, localisation beyond the cell, and a real sample's impurities, voids and surfaces are left out.", "known_error": "It narrowly missed our bar on 93 measured amorphous metals with under 40% of Mn, Fe and Co. It was about 10% low on average, and the root-mean-square error of the logarithm was 26% (32% among films), against 53% for one constant. By a split made afterwards, the 71 that are based on transition metals give 21% against 28%, with 83% of clearly different pairs in the right order, where our bar is 85%. All ten that measure over 300 µΩ cm came out at 0.4 to 0.7 of that. Only one of the 93 held nitrogen, and none was a boride or phosphide of an early transition metal.", "numerical_tests": "In tests on other cells, a 4×4×4 mesh moved seven resistivities by −2 to +7%. In PBEsol, 200 atoms moved three glasses' by about 1%, and raised a better conductor's by 19%. Our own sum on VASP's matrix elements agreed within 3% in three cells, in r²SCAN and PBEsol.", "cautions": ["Some of these results are doubtful; see the notes after them."], "at_300_k_microohm_cm": 135.0, "its_standard_error_over_the_cells": 2.0, "by_cell_microohm_cm": {"1": 139.0, "2": 132.0, "3": 137.0, "4": 136.0, "5": 129.0}, "at_other_broadenings_microohm_cm": {"0.05 eV": 144.0, "0.2 eV": 131.0, "0.4 eV": 127.0}, "notes_on_the_results": {"cautions": ["In cell 4, Bragg reflections are stronger than in most of our glasses, and such partial order can lower the resistivity.", "In cell 3, the program found no broadening at which the conductivity is level at 300 K.", "Among the checked alloys that were calculated at 100 to 200 µΩ cm, one constant did as well as this method (22%), so a small difference from another such alloy may not be real."]}}, "thermal_conductivity": {"method": "The electrons' part is from the same Kubo–Greenwood sums, in r²SCAN without spin, by our plane-wave PAW DFT code. The vibrations' part is by the harmonic theory of Allen and Feldman, in r²SCAN without spin, by our plane-wave PAW DFT code. That relaxed the atoms of cells 1 and 2 again, and found the force constants by perturbation theory, at 500 eV and Γ with the levels smeared by 0.2 eV. They were interpolated to 4×4×4 wavevectors, and the theory's delta function was given a standard deviation of 0.55 meV. The structure is frozen at every temperature. Anharmonicity and the long free paths of sound waves are left out.", "known_error": "It failed our check on 17 totals from laboratories, with a root-mean-square error of the logarithm of 44%, against 42% for a guess from one resistivity for all. Without one paper's three Fe–Sn films, whose values are indirect, those are 27 and 39%. By a split made afterwards, the seven non-magnetic ones, all bulk glasses of Zr or Pd, give 9 and 15%, but are too few to judge by. The electrons' part has the resistivity's error. In five non-magnetic glasses the vibrations' part was 0.4 to 0.8 of what the measured total leaves after the Wiedemann–Franz law. Only room temperature was compared.", "total_at_300_k_w_per_m_k": 6.0, "electrons_part_at_300_k_w_per_m_k": 5.43, "their_lorenz_number_v2_per_k2": 2.44e-08, "vibrations_part_at_300_k_w_per_m_k": 0.57, "total_by_temperature_w_per_m_k": {"100 K": 2.26, "150 K": 3.23, "200 K": 4.16, "250 K": 5.08, "300 K": 6.0, "400 K": 7.85, "500 K": 9.72, "600 K": 11.6}}, "thermopower": {"method": "The same Kubo–Greenwood sums, in r²SCAN without spin, by our plane-wave PAW DFT code.", "known_error": "It isn't converged in the mesh or the broadening, and halving or doubling that flipped its sign in about a third of 270 alloys. In three papers' nine glasses, eight of them based on Ca or Ga, its sign was right, and its root-mean-square error was 4 µV/K, against 6 for guessing zero. It didn't follow their changes with composition.", "at_300_k_microvolt_per_k": 2.7, "its_standard_error_over_the_cells": 0.8, "at_other_broadenings_microvolt_per_k": {"0.05 eV": 5.9, "0.2 eV": 1.3}}, "density_of_states": {"method": "Our sums over the same levels, in r²SCAN without spin, by our plane-wave PAW DFT code, each broadened by exp(−x²/s²) with s = 0.15 eV, and counting both spins.", "known_error": "It wasn't checked against measurements. A measured Sommerfeld coefficient is larger than the bare one, by the electrons' coupling to vibrations and spins.", "at_the_fermi_level_per_ev_and_atom": 0.84, "bare_sommerfeld_coefficient_mj_per_k2_and_mole_of_atoms": 2.0, "by_depth_below_the_fermi_level_per_ev_and_atom": {"0.5 eV": 1.16, "1 eV": 1.44, "1.5 eV": 1.73, "2 eV": 1.71, "2.5 eV": 1.74, "3 eV": 1.89, "3.5 eV": 1.73, "4 eV": 1.22, "4.5 eV": 0.79, "5 eV": 0.84, "5.5 eV": 0.76, "6 eV": 0.35, "6.5 eV": 0.22, "7 eV": 0.12, "7.5 eV": 0.16, "8 eV": 0.07}}, "thermodynamics": {"method": "Our harmonic sums over the modes of cells 1 and 2, in r²SCAN without spin, by our plane-wave PAW DFT code, at constant volume and with no part for electrons or spins.", "known_error": "They weren't checked against measurements. They leave out anharmonicity, expansion, the glass transition and the configurational entropy.", "heat_capacity_j_per_g_k": {"100 K": 0.136, "150 K": 0.173, "200 K": 0.192, "250 K": 0.201, "300 K": 0.207, "400 K": 0.213, "500 K": 0.216, "600 K": 0.218}, "vibrational_entropy_at_300_k_j_per_k_and_mole_of_atoms": 33.2, "zero_point_energy_mev_per_atom": 32.4}, "notes_on_the_results": {"remarks": ["2 of the 6 melts showed Bragg peaks at first, and ended amorphous only when cooled again, faster.", "One melt gave no relaxation. The relaxation stalled."]}, "run_times": ["r²SCAN ground state and Kubo–Greenwood sums in our DFT code, 5 runs (100 atoms): 251 to 298 s each on 16 vCPUs (AMD EPYC).", "r²SCAN relaxation, perturbation theory and Allen–Feldman sums in our DFT code, 2 runs (100 atoms): 788 to 838 s each on 16 vCPUs (AMD EPYC)."]}